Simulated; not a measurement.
{"formula": "La3YTi4O14", "space_group": "R-3m", "property": "relaxed structure and formation energy", "method": {"name": "r²SCAN", "program": "dft", "known_error": "On oxides and halides in our tests, it missed measured formation enthalpies by 0.07 eV per atom and volumes by 1% on average. Its competing phases and elements may have used any of our builds. Put on one zero, their energies agreed within 0.13 meV per atom in nine of ten, but about one magnetic run in fifty ended in another state."}, "notes": ["A learned potential took the relaxation's first steps, and DFT finished it. No distortion of lower symmetry was looked for, except any that an order of spins or orbitals brings, so the crystal may be unstable against one.", "The hull is built from a list of measured and predicted phases of these elements, in the same method. Most of those were relaxed by a learned potential and then loosely by DFT, which in a few left the potential's cell as it was.", "In our tests the cohesive energies of 22 transition metals missed by 0.4 eV per atom on average, and a compound carries its elements' errors in proportion.", "A label such as Ti1 counts that element's sites, in the structure's order.", "Our list of phases has no other structure of this formula, so none was compared.", "The relaxed crystal is itself among the listed phases, one from the Materials Project.", "In a wide-gap oxide of Ti, V, Nb, Ta, Mo or W, the gap in r²SCAN is typically 0 to 15% below the measured edge of absorption, by our tests."], "structure": {"cell": {"a": 7.314, "c": 17.926}, "sites": [["La", "9d", 0.5, 0, 0.5], ["Y", "3a", 0, 0, 0], ["Ti", "3b", 0, 0, 0.5], ["Ti", "9e", 0.5, 0, 0], ["O", "6c", 0, 0, 0.1188], ["O", "18h", 0.1321, 0.8679, 0.441], ["O", "18h", 0.134, 0.866, 0.6902]], "relaxed_in": "r²SCAN", "before_relaxation": {"source": "a calculated one from the Materials Project", "space_group": "R-3m", "cell": {"a": 7.374, "c": 18.024}, "sites": [["La", "9d", 0.5, 0, 0.5], ["Y", "3a", 0, 0, 0], ["Ti", "3b", 0, 0, 0.5], ["Ti", "9e", 0.5, 0, 0], ["O", "6c", 0, 0, 0.1199], ["O", "18h", 0.1326, 0.8674, 0.4412], ["O", "18h", 0.1342, 0.8658, 0.6908]]}}, "values": {"formation_energy_eV_per_atom": -3.593, "energy_above_hull_meV_per_atom": 50, "cohesive_energy_eV_per_atom": 6.98, "band_gap_eV": 3.3, "gap_is_direct": true, "least_direct_gap_eV": 3.3, "density_g_per_cm3": 5.53, "volume_Å3_per_atom": 12.58, "magnetic_order": "none", "dimensions_of_bonding": 3, "is_polar": false, "nearest_neighbours_Å": {"Ti–O": 1.98, "Y–O": 2.13, "La–O": 2.28}, "neighbours": {"La": "8 O (2 at 2.28, 4 at 2.59 and 2 at 2.60 Å, the nearest two 180° apart)", "Y": "8 O (2 at 2.13 and 6 at 2.56 Å, the nearest two 180° apart)", "Ti1 and Ti2": "6 O at 1.98 Å [TiO₆ octahedron, angles 84 to 96°]", "O1": "1 Y at 2.13 Å and 3 La at 2.28 Å", "O2": "2 Ti at 1.98 Å (135° apart) and 2 La at 2.59 Å", "O3": "2 Ti at 1.98 Å (134° apart), 1 Y at 2.56 Å and 1 La at 2.60 Å"}, "shortest_distances_of_other_pairs_Å": {"La–La": 3.66, "La–Ti": 3.66, "Y–Ti": 3.66, "Ti–Ti": 3.66, "La–Y": 3.66}, "lowest_mixture_of_other_formulas": [{"formula": "La2Ti2O7", "space_group": "P2_1", "share_of_atoms": 0.75, "formation_energy_eV_per_atom": -3.639, "structure_is_from": "the Materials Project"}, {"formula": "Y2Ti2O7", "space_group": "P2_1", "share_of_atoms": 0.25, "formation_energy_eV_per_atom": -3.655, "structure_is_by_analogy": true}], "energy_above_that_mixture_meV_per_atom": 50}, "notes_on_the_results": {"notes": ["Through its 8 O, La shares edges with 4 La, 2 Y and 6 Ti. Through its 8 O, Y shares edges with 6 La and 6 Ti. Through its 6 O, Ti1 shares edges with 6 La, and corners with 6 Ti (Ti–O–Ti 135°). Through its 6 O, Ti2 shares edges with 4 La and 2 Y, and corners with 6 Ti (Ti–O–Ti 134 to 135°).", "The formation energy is relative to double hcp La, hcp Y (ferromagnetic in r²SCAN, unlike the real metal; the moments lower that metal by about 40 meV per Y atom), ω-Ti (lower in r²SCAN than its usual form) and O₂ molecules.", "The Y₂Ti₂O₇ in the mixture lies 9 meV per atom below a measured form, which is in space group Fd-3m (COD 4030878).", "No moments survive from a start with parallel spins.", "The band gap is direct, at Γ."]}, "run_times": {"relaxation_and_ground_state": ["The learned potential PET-MAD, first guess at the structure, which DFT may not use (22 atoms): 16 s on 4 vCPUs (AMD EPYC).", "r²SCAN single point, 2 runs (22 atoms): 11 s (5×5×5 k-mesh) and 12 s (50 k-points, spin-polarised) on 4 vCPUs.", "r²SCAN relaxation (22 atoms, 50 k-points, 4 steps): 16 s on 4 vCPUs (Intel Xeon 6975P-C).", "r²SCAN single point with band energies, 2 runs (22 atoms, 50 k-points): 13 s (bands at 8 k-points) and 34 s (bands at 32 k-points) on 4 vCPUs (AMD EPYC).", "Together these used 6.8 vCPU-minutes."]}}